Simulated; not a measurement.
{"formula": "Mg4RhIrSn2", "space_group": "P-6m2", "property": "electric field gradients and quadrupole couplings", "method": {"name": "r²SCAN", "program": "dft", "known_error": "These runs use's own PAW data, which differ from the ground state's."}, "notes": ["The gradients are for atoms at rest. Vzz is the tensor's principal value of largest size. A coupling is the size of eQVzz/h, for the isotope's tabulated quadrupole moment Q (Stone, IAEA, INDC(NDS)-0833, 2021). A site's number counts its element's sites in the structure's order.", "Spin–orbit coupling is left out, which can move the gradients at and beside Ir and Sn. In our tests it moved some heavy elements' by next to nothing, and Bi's in Bi₂Se₃ by over half."], "caution": "Some of these results are doubtful; see the notes after them.", "structure": {"cell": {"a": 4.531, "c": 8.628}, "sites": [["Mg", "2g", 0, 0, 0.327], ["Mg", "2h", "1/3", "2/3", 0.1745], ["Rh", "1a", 0, 0, 0], ["Ir", "1d", "1/3", "2/3", 0.5], ["Sn", "1e", "2/3", "1/3", 0], ["Sn", "1f", "2/3", "1/3", 0.5]], "relaxed_in": "r²SCAN", "starting_structure": "a calculated one from the Open Quantum Materials Database"}, "values": {"sites": {"Mg1": {"Vzz_1e21_V_per_m2": -0.7, "asymmetry": 0.0, "isotope": "25Mg", "quadrupole_coupling_size_MHz": 3.38, "highest_NQR_line_MHz": 1.01}, "Mg2": {"Vzz_1e21_V_per_m2": -1.02, "asymmetry": 0.0, "isotope": "25Mg", "quadrupole_coupling_size_MHz": 4.92, "highest_NQR_line_MHz": 1.48}, "Rh": {"Vzz_1e21_V_per_m2": -2.14, "asymmetry": 0.0}, "Ir": {"Vzz_1e21_V_per_m2": -4.96, "asymmetry": 0.0, "Vzz_axis": "along c (towards a neighbouring Mg)", "isotope": "191Ir", "quadrupole_coupling_size_MHz": 97.9, "highest_NQR_line_MHz": 48.9}, "Sn1": {"Vzz_1e21_V_per_m2": 27.8, "asymmetry": 0.0}, "Sn2": {"Vzz_1e21_V_per_m2": 31.7, "asymmetry": 0.0}}}, "ground_state": {"method": "r²SCAN", "program": "dft", "energy_above_hull_meV_per_atom": 0, "magnetic_order": "none"}, "notes_on_the_results": {"notes": ["At Ir, a coarser mesh of k-points changes the gradient by 6%.", "By Löwdin's projections in the DFT code, Ir's d orbitals hold 8.53 electrons, and dxy + dx²−y² − (dxz + dyz)/2 − dz² is −0.11, with z along the axis of Vzz. These counts move charge from anions to cations, so they compare only between sites with like neighbours, and to about 0.03 electron. A positive imbalance makes Vzz more positive, but uneven p orbitals, which aren't counted, often outweigh it.", "The gradient at Ir is less sure than the known error says.", "At Mg1, Mg2, Rh, Sn1 and Sn2, a coarser mesh of k-points may change the gradient by up to a quarter, or by 0.04 × 10²¹ V/m² where it is small."]}, "run_times": {"this_property": ["r²SCAN single point with electric field gradients (8 atoms, 3,240 k-points): 2.2 min on 4 vCPUs (Intel Xeon).", "r²SCAN single point with electric field gradients on a coarser k-mesh as a check (8 atoms, 1,568 k-points): 52 s on 4 vCPUs (Intel Xeon).", "r²SCAN single point (8 atoms, 726 k-points): 25 s on 4 vCPUs (AMD EPYC).", "Together these used 14 vCPU-minutes."]}}